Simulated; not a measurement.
{"film": "borosilicate glass with four B to 15 Si", "guest": "Al", "method": "Plane-wave PAW DFT in our DFT code, at Γ, in fixed periodic cells with one added atom of the guest. Many starts were proposed by a learned potential, and r²SCAN found every structure here, with a cutoff of 330 eV, coarse grids and a held total spin. Energies are single points at those structures, with a free spin and the program's search for lower electronic states, in r²SCAN, r²SCAN+rVV10 and PBEsol at 570 eV, and in HSE06 and DD-PBE0 at 510 eV. (The cutoffs are smooth, and the program's warnings quote their upper ends, 10% higher.) Another method may prefer another site, spin or path than r²SCAN's. DD-PBE0 is PBE0 with 1/ε∞ of exact exchange, here 0.47. A full shell with a wide gap was tested for a magnetic state only in r²SCAN. There is no spin–orbit coupling, and no thermal or zero-point term. A cell's highest filled and lowest empty Kohn–Sham levels are given where they lie at the guest, shifted for its images, which can put them outside the gap.", "cells": "The film is modelled by 5 periodic cells, with no surface, which were chosen from 12 for a low energy and a wide gap. Each was built from chosen groups, with no dangling bond, by Wooten, Winer and Weaire's bond switching on our own rough springs, at a chosen 2.12 g/cm³, so its chemistry is assumed, and a deposited film has more defects. The learned potential PET-MAD-S 1.6 then relaxed each, with or without a brief anneal, and kept whichever of 40 or more local disturbances lowered it, and r²SCAN+rVV10 relaxed it to zero stress. This record uses 2 of them.", "check_against_measurements": "We found no measured energy of solution or charge level to check these against. Ten ions' bonds in silica, two silicate glasses and As₂Se₃ were a mean of 3.7% from those in X-ray absorption, and mostly too long, which missed our mark of 3%. The measured ions have compensating charges nearby, which these lack, and six are in a glass of another composition.", "known_errors": "Cells scatter by a median 0.14 eV, and in 10 trials another seed's first search moved the stablest energy by a mean of 0.15 eV (each about 6% of a typical one), and at worst by 0.65 eV. In cells four times as large, 9 energies at charge +1 moved by a mean of 0.02 eV (about 1%), 16 at +2 by 0.10 eV (2%), and 10 at higher charges by 0.25 eV (5%), and at worst by 0.53 eV. About a tenth of charged sites have a potential that is centred away from the guest, and can be further off. VASP's r²SCAN, at the same structures, differed from 21 energies of solution by a mean of 0.04 eV (1.5%). A search twice as hard found a site over 0.1 eV lower for 16 of 81 charges, and ended that much higher for 3. Real films have rarer and deeper sites, and other defects, than a few small cells do, and their density may differ.", "film_alone": {"atoms_in_a_cell": {"Si": 30, "B": 8, "O": 72}, "density_g_per_cm3": 2.11, "r²SCAN_permittivity_at_Γ_as_a_median_of_three_cells": {"static": 3.62, "optical": 2.11}, "gap_at_Γ_eV": {"r²SCAN": 6.36, "r²SCAN+rVV10": 6.22, "PBEsol": 5.68, "HSE06": 7.48, "DD-PBE0": 10.54}}, "definitions": "An energy of solution is that of moving one atom from its own crystal (fcc Al, relaxed in each semilocal method on a dense mesh), or from the vacuum, to the lowest site found in a cell. Any electrons go to or from the middle of that method's gap. A real contact sets another Fermi level, and each eV higher adds the charge × 1 eV, so a negative energy needn't mean that the metal dissolves. A charge is the whole cell's, and needn't be the guest's oxidation state. Its images are corrected by Kumagai and Oba's scheme. Charges from 0 to +3 were tried. A learned potential relaxed over 100 starts in a cell, in its voids and its bonds, and at each charge r²SCAN relaxed the lowest few and some others. The guest replaces no atom, so a slow reaction with the film could end lower. A charge has values only if r²SCAN leaves no loose electron, hole or spin in the film in at least half of the cells, though the film's own bonds may take up or give a pair of electrons. A level under 0 or over the gap lies in a band. Two of the film's atoms count as bonded up to 0.33 Å over their covalent radii's sum, unless both are Si, Ge, B or P and they share two or more N, O or C neighbours. A bond is listed as broken or made only if their distance also changes by over 0.5 Å, and a metal's contacts with metals, Si or Ge aren't listed.", "stablest_charge_at_mid-gap": {"r²SCAN": "+1", "r²SCAN+rVV10": "+1", "PBEsol": "+1", "HSE06": "+1", "DD-PBE0": "+1"}, "its_mean_energy_of_solution_eV": {"from_its_crystal": {"r²SCAN": 1.34, "r²SCAN+rVV10": 1.19, "PBEsol": 1.37}, "from_the_free_atom": {"r²SCAN": -2.24, "r²SCAN+rVV10": -2.55, "PBEsol": -2.44, "HSE06": -2.25, "DD-PBE0": -2.59}}, "references'_moments_μB": {"the_free_atom": 1.0}, "mean_charge_levels_over_the_valence_edge_eV": {"r²SCAN": {"+3/+1": 1.48, "+1/0": 3.87}, "r²SCAN+rVV10": {"+3/+1": 1.47, "+1/0": 3.89}, "PBEsol": {"+3/+1": 1.21, "+1/0": 3.74}, "HSE06": {"+3/+1": 2.35, "+1/0": 4.8}, "DD-PBE0": {"+3/+1": 4.27, "+1/0": 6.77}}, "methods_agree_on": {"the_stablest_charge": true, "the_sign_from_its_crystal": true, "the_sign_from_the_free_atom": true}, "by_charge": {"0": {"mean_from_its_crystal_eV": {"r²SCAN": 2.04, "r²SCAN+rVV10": 1.96, "PBEsol": 2.27}, "mean_from_the_free_atom_eV": {"r²SCAN": -1.55, "r²SCAN+rVV10": -1.78, "PBEsol": -1.54, "HSE06": -1.19, "DD-PBE0": -1.09}, "r²SCAN_lowest_sites": {"cell 1": {"from_its_crystal_eV": 2.12, "film's_bonds_changed": {"broken": {"Si–O": 1, "B–O": 1}, "made": {"Si–B": 1}}, "neighbours_Å": "O 1.71, O 1.75, O 2.20", "guest's_Bader_charge_e": 1.82, "cell's_moment_μB": 1.0, "guest's_Hirshfeld_moment_μB": 0.72, "highest_filled_level": {"over_the_film's_valence_edge_eV": 3.13, "share_on_the_guest": 0.67}, "lowest_empty_level": {"over_the_film's_valence_edge_eV": 5.54, "share_on_the_guest": 0.52}, "atoms_within_3.6_Å_of_the_guest_xyz": "O 0.76 -0.60 -1.42; O -1.69 -0.44 -0.07; O -0.48 2.09 -0.49; B -2.47 -1.26 -0.78; B 0.48 -1.24 -2.57; O -1.44 1.84 1.96; Si -1.67 2.61 0.55; Si 0.44 2.92 -1.62; O -1.97 -2.42 -1.35; O -0.05 -3.40 1.07; O 2.18 -2.20 1.79"}, "cell 2": {"from_its_crystal_eV": 1.96, "film's_bonds_changed": {"broken": {"Si–O": 2}}, "neighbours_Å": "O 1.69, O 1.71, O 1.81, O 1.82", "guest's_Bader_charge_e": 2.59, "cell's_moment_μB": 1.0, "guest's_Hirshfeld_moment_μB": 0.02, "highest_filled_level": {"over_the_film's_valence_edge_eV": 3.88, "share_on_the_guest": 0.0}, "lowest_empty_level": {"over_the_film's_valence_edge_eV": 5.92, "share_on_the_guest": 0.0}, "atoms_within_3.6_Å_of_the_guest_xyz": "O 0.93 -1.31 -0.52; O -0.31 1.10 -1.27; O 0.61 0.81 1.50; O -1.42 -0.47 1.04; Si -0.75 0.23 2.68; Si -0.52 0.74 -2.82; Si 1.51 2.19 1.57; Si 1.07 -2.89 -0.46; Si -2.88 -1.16 0.66; O -1.39 -0.63 -2.92; O 2.55 2.11 0.37; O -2.82 -1.53 -0.91; B 3.09 1.62 -0.78"}}}, "+1": {"mean_from_its_crystal_eV": {"r²SCAN": 1.34, "r²SCAN+rVV10": 1.19, "PBEsol": 1.37}, "mean_from_the_free_atom_eV": {"r²SCAN": -2.24, "r²SCAN+rVV10": -2.55, "PBEsol": -2.44, "HSE06": -2.25, "DD-PBE0": -2.59}, "r²SCAN_lowest_sites": {"cell 1": {"from_its_crystal_eV": 1.22, "charge_correction_in_that_eV": 0.44, "film's_bonds_changed": {"broken": {"Si–O": 2}}, "neighbours_Å": "O 1.69, O 1.79, O 1.83, O 1.92, O 2.08", "guest's_Bader_charge_e": 2.6, "cell's_moment_μB": 0, "highest_filled_level": {"over_the_film's_valence_edge_eV": 0.53, "share_on_the_guest": 0.01}, "lowest_empty_level": {"over_the_film's_valence_edge_eV": 5.36, "share_on_the_guest": 0.02}, "atoms_within_3.6_Å_of_the_guest_xyz": "O 0.19 1.18 -1.19; O 0.72 -1.60 -0.35; O -1.60 -0.84 -0.30; O -0.74 1.15 1.35; O 1.55 0.64 1.23; Si 0.68 1.88 1.86; B -2.87 -0.28 -0.32; Si 1.59 -2.27 0.88; Si -1.16 -2.54 -1.00; O 0.64 -2.00 2.16; Si 0.08 1.36 -2.77; O -3.04 1.00 0.14; Si -2.33 1.72 1.39; Si 3.15 0.16 1.11; O 2.99 -1.44 1.03; O -0.96 0.31 -3.42; O 1.02 3.24 1.12; O -1.26 -2.15 -2.60"}, "cell 2": {"from_its_crystal_eV": 1.47, "charge_correction_in_that_eV": 0.44, "film's_bonds_changed": {"broken": {"Si–O": 2}}, "neighbours_Å": "O 1.70, O 1.72, O 1.91, O 1.95, O 2.18", "guest's_Bader_charge_e": 2.6, "cell's_moment_μB": 0, "highest_filled_level": {"over_the_film's_valence_edge_eV": -0.51, "share_on_the_guest": 0.01}, "lowest_empty_level": {"over_the_film's_valence_edge_eV": 3.96, "share_on_the_guest": 0.0}, "atoms_within_3.6_Å_of_the_guest_xyz": "O 0.10 -0.22 -1.68; O -1.25 0.40 1.11; O 1.56 -0.87 0.67; O 0.79 1.76 0.28; O -0.48 -2.08 0.42; B -0.20 2.68 0.82; Si 0.94 -2.35 1.34; Si -1.67 -0.43 2.42; Si 1.23 -0.80 -2.64; Si 2.98 -0.65 -0.23; Si 2.36 2.26 -0.06; O -0.26 -0.92 3.12; O 2.58 -1.09 -1.72; O -1.18 3.11 0.00; O 3.26 0.92 -0.09; Si -2.02 -2.69 0.77"}}}, "+2": {"mean_from_its_crystal_eV": {"r²SCAN": 3.27, "r²SCAN+rVV10": 3.06, "PBEsol": 3.43}, "mean_from_the_free_atom_eV": {"r²SCAN": -0.32, "r²SCAN+rVV10": -0.68, "PBEsol": -0.38, "HSE06": -0.58, "DD-PBE0": -1.4}, "r²SCAN_lowest_sites": {"cell 1": {"from_its_crystal_eV": 3.45, "charge_correction_in_that_eV": 1.77, "film's_bonds_changed": {"broken": {"Si–O": 1}}, "neighbours_Å": "O 1.67, O 1.88, O 1.88, O 1.93, O 1.93", "guest's_Bader_charge_e": 2.6, "cell's_moment_μB": 1.0, "guest's_Hirshfeld_moment_μB": 0.01, "highest_filled_level": {"over_the_film's_valence_edge_eV": -1.52, "share_on_the_guest": 0.01}, "lowest_empty_level": {"over_the_film's_valence_edge_eV": 1.41, "share_on_the_guest": 0.01}, "atoms_within_3.6_Å_of_the_guest_xyz": "O 0.10 1.05 -1.30; O -0.77 1.11 1.30; O -1.59 -0.94 -0.33; O 0.61 -1.75 -0.54; O 1.49 0.54 1.11; Si 0.68 1.82 1.80; Si -0.93 -2.30 -1.14; O 0.54 -2.08 1.94; B -2.91 -0.37 -0.41; Si 1.55 -2.42 0.74; Si 0.06 1.27 -2.88; O -3.05 0.88 0.08; Si -2.37 1.66 1.33; Si 3.11 0.06 0.94; O 2.90 -1.54 0.80; O 1.01 3.15 1.03"}, "cell 2": {"from_its_crystal_eV": 3.08, "charge_correction_in_that_eV": 1.73, "film's_bonds_changed": "none", "neighbours_Å": "O 1.87, O 1.89, O 2.02", "guest's_Bader_charge_e": 1.84, "cell's_moment_μB": 1.0, "guest's_Hirshfeld_moment_μB": 0.71, "highest_filled_level": {"over_the_film's_valence_edge_eV": -0.21, "share_on_the_guest": 0.67}, "lowest_empty_level": {"over_the_film's_valence_edge_eV": 2.28, "share_on_the_guest": 0.6}, "atoms_within_3.6_Å_of_the_guest_xyz": "O -1.54 0.66 0.83; O 0.79 -0.41 1.66; O 0.39 -1.98 -0.05; O -2.15 0.70 -1.38; B -2.53 1.02 -0.14; Si 1.22 -2.03 1.41; B -1.88 0.73 2.28; B 1.42 0.37 2.72; O -2.53 -1.98 0.81; Si -0.15 -3.20 -1.12; O 1.66 1.65 2.48; O 2.57 2.32 0.16"}}}, "+3": {"mean_from_its_crystal_eV": {"r²SCAN": 4.75, "r²SCAN+rVV10": 4.47, "PBEsol": 4.64}, "mean_from_the_free_atom_eV": {"r²SCAN": 1.16, "r²SCAN+rVV10": 0.74, "PBEsol": 0.83, "HSE06": 0.53, "DD-PBE0": -0.6}, "r²SCAN_lowest_sites": {"cell 1": {"from_its_crystal_eV": 4.73, "charge_correction_in_that_eV": 3.78, "film's_bonds_changed": "none", "neighbours_Å": "O 1.83, O 1.87, O 1.87, O 1.95, O 1.97", "guest's_Bader_charge_e": 2.6, "cell's_moment_μB": 0, "atoms_within_3.6_Å_of_the_guest_xyz": "O -0.10 0.20 -1.81; O 1.26 1.18 0.73; O -1.06 -1.42 0.59; O -1.10 1.26 1.00; O 0.98 -1.70 -0.25; B -0.15 -2.44 0.18; Si 0.20 1.84 1.91; O -2.53 -0.31 -1.11; Si 1.48 0.18 -2.53; B -1.94 2.22 0.25; O 2.36 1.06 -1.52; Si -1.71 0.00 -2.48; O -1.39 2.57 -0.92; Si -2.76 -1.32 0.17; B 1.75 -2.23 -1.39; Si 2.41 2.04 -0.25; O 1.95 -1.36 -2.38; O 0.37 1.08 3.29"}, "cell 2": {"from_its_crystal_eV": 4.77, "charge_correction_in_that_eV": 3.73, "film's_bonds_changed": "none", "neighbours_Å": "O 1.86, O 1.88, O 1.91, O 1.94, O 1.95", "guest's_Bader_charge_e": 2.6, "cell's_moment_μB": 0, "atoms_within_3.6_Å_of_the_guest_xyz": "O -0.38 -1.03 -1.50; O 1.31 -0.81 1.07; O -1.02 1.53 0.52; O -1.46 -0.75 1.02; O 1.09 0.80 -1.41; Si 0.57 -0.22 -2.67; Si -2.22 0.69 1.44; O 2.25 1.51 0.70; Si 2.27 0.42 1.88; Si 2.49 1.69 -0.90; Si -1.57 -2.44 1.29; Si 1.32 -2.47 1.65; Si -1.42 -2.42 -1.70; Si -1.14 3.11 -0.26; O -1.53 -2.98 -0.21; O 1.28 0.90 3.02; O -0.20 -2.72 2.07; O -1.29 2.72 -1.80"}}}}, "run_times": ["the guest's starting places, by geometry alone, 2 runs: 8 s each on 4 vCPUs (AMD EPYC).", "relaxations with a learned potential, and not DFT, 16 runs (111 atoms): 6 to 31 s each on one shared H100.", "relaxations at each charge, in r²SCAN at the searches' cutoff, in our DFT code, 2 runs (111 atoms): 2,596 to 3,212 s each on 8 vCPUs (AMD EPYC).", "single points in r²SCAN, then r²SCAN+rVV10, then PBEsol, with the search for lower states, in our DFT code, 10 runs (110 to 111 atoms): 49 to 293 s each on 8 vCPUs (AMD EPYC, Intel Xeon).", "single points in HSE06, then DD-PBE0, with the search for lower states, in our DFT code, 10 runs (110 to 111 atoms): 13 to 27 s each on one H200.", "relaxations of the film with the guest taken out, in r²SCAN at the searches' cutoff, in our DFT code, 2 runs (110 atoms): 796 to 815 s each on 4 vCPUs (AMD EPYC).", "the free atom in r²SCAN, in our DFT code (1 atoms): 227 s on 8 vCPUs (AMD EPYC).", "the free atom in r²SCAN+rVV10, in our DFT code (1 atoms): 298 s on 8 vCPUs (AMD EPYC).", "the free atom in PBEsol, in our DFT code (1 atoms): 52 s on 8 vCPUs (AMD EPYC).", "the free atom in HSE06, in our DFT code (1 atoms): 107 s on 8 vCPUs (AMD EPYC).", "the free atom in DD-PBE0, in our DFT code (1 atoms): 119 s on 8 vCPUs (AMD EPYC).", "the guest's own crystal, relaxed in r²SCAN, in our DFT code (1 atoms): 9 s on 8 vCPUs (AMD EPYC).", "the guest's own crystal, relaxed in r²SCAN+rVV10, in our DFT code (1 atoms): 8 s on 8 vCPUs (AMD EPYC).", "the guest's own crystal, relaxed in PBEsol, in our DFT code (1 atoms): 6 s on 8 vCPUs (AMD EPYC)."]}